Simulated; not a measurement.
{"formula": "Y5BiP6", "space_group": "C2/m", "property": "spin–orbit splittings at the band edges", "method": {"name": "r²SCAN with spin–orbit coupling", "program": "dft", "known_error": "In our tests on 11 semiconductors with no atom heavier than tellurium, r²SCAN's split-off energies were typically 5% under the measured ones (in Carrier and Wei, arXiv:cond-mat/0403409), while its gaps are usually too narrow, and its spin splittings have had only one test against measurement (Sakano et al., arXiv:1205.3005)."}, "notes": ["The bands, and so the gap, were made self-consistent with spin–orbit coupling, with no atom moved.", "The remaining notes are on the crystal's structure and ground state.", "Without spin–orbit coupling, the gap in r²SCAN of a compound of Pb, Bi or Po can be far wider than the real one, as it is in PbTe and Bi₂Te₃."], "values": {"r²SCAN_gap_without_the_coupling_eV": 0.07, "r²SCAN_gap_with_the_coupling_eV": 0.0}, "structure": {"cell": {"a": 7.006, "b": 12.138, "c": 7.002, "beta": 109.48}, "sites": [["Y", "2a", 0, 0, 0], ["Y", "4g", 0, 0.3345, 0], ["Y", "4h", 0, 0.1674, 0.5], ["Bi", "2d", 0, 0.5, 0.5], ["P", "4i", 0.246, 0, 0.7542], ["P", "8j", 0.2465, 0.1693, 0.2475]], "relaxed_in": "r²SCAN", "starting_structure": "a calculated one from the Alexandria database"}, "ground_state": {"method": "r²SCAN", "program": "dft", "energy_above_hull_meV_per_atom": 68, "magnetic_order": "none"}, "notes_on_the_results": {"notes": ["With the coupling any gap is under 0.05 eV in this functional, so there are no band edges to tell of.", "HSE06 with the coupling keeps a gap, of 0.23 eV."]}, "run_times": {"this_property": ["r²SCAN+SOC single point with band energies (12 atoms, 96 k-points, with a search for the band edges over many further k-points): 18 s on 16 vCPUs (AMD EPYC)."]}}